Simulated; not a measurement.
{"series": "Ions by the loss of Br from InCl₃₋ₙBrₙ, in the gas", "what_changes": "the number of Cl ligands that Br replaces, n", "about": "These values are gathered from the members' own records, and the series may have further members that aren't given here. A pair of members is compared in the methods that have both. The methods disagree on it if two put it in opposite orders, each by more than any stated margin, and it's otherwise too close to tell if one is within that margin. Signs are counted likewise. A percentage is null where the mean size is within the margin. Agreement between methods doesn't show that they're right.", "quantities": [{"quantity": "the threshold at 0 K of dissociative attachment, with the electron on what is lost, in eV", "methods_and_checks": ["A threshold is the least energy that an electron has to bring for the parts at rest, with no barrier or resonance calculated, and a negative one means that the step gives out energy. Single points in PySCF, in a triple-zeta basis with diffuse functions (quadruple zeta for CCSD(T)), on ωB97X-D3(BJ) structures, with a shared spin–orbit shift and, unless the value is vertical, zero-point energy. A member may never have been made. Each ion has the lowest form that any start reached. Other isomers weren't searched for, and may lie lower. Thresholds of attachment aren't checked against measurements."], "members": [{"member": "e⁻ + InCl2Br → InCl2 + Br⁻", "ωB97M-V": -0.1, "PBE0-D3(BJ)": -0.13, "r²SCAN-D4": -0.18, "B2GP-PLYP-D3(BJ)": -0.08, "CCSD(T)": -0.07}, {"member": "e⁻ + InClBr2 → InClBr + Br⁻", "ωB97M-V": -0.12, "PBE0-D3(BJ)": -0.14, "r²SCAN-D4": -0.19, "B2GP-PLYP-D3(BJ)": -0.1, "CCSD(T)": -0.1}, {"member": "e⁻ + InBr3 → InBr2 + Br⁻", "ωB97M-V": -0.13, "PBE0-D3(BJ)": -0.16, "r²SCAN-D4": -0.21, "B2GP-PLYP-D3(BJ)": -0.12, "CCSD(T)": -0.11}], "agreement": {"margin": 0.05, "all methods": {"on_each_member's_sign": {"agree": 3, "disagree": 0}, "on_each_pair's_order": {"agree": 0, "disagree": 0, "too_close_to_tell": 3}}, "PBE0-D3(BJ) against ωB97M-V": {"on_each_member's_sign": {"agree": 3, "disagree": 0}, "on_each_pair's_order": {"agree": 0, "disagree": 0, "too_close_to_tell": 3}, "mean_difference": -0.0267, "mean_absolute_difference_as_percent_of_the_mean_size": 22.9, "mean_absolute_difference_in_changes_between_members_as_percent_of_their_mean_size": null}, "r²SCAN-D4 against ωB97M-V": {"on_each_member's_sign": {"agree": 3, "disagree": 0}, "on_each_pair's_order": {"agree": 0, "disagree": 0, "too_close_to_tell": 3}, "mean_difference": -0.0767, "mean_absolute_difference_as_percent_of_the_mean_size": 65.7, "mean_absolute_difference_in_changes_between_members_as_percent_of_their_mean_size": null}, "B2GP-PLYP-D3(BJ) against ωB97M-V": {"on_each_member's_sign": {"agree": 3, "disagree": 0}, "on_each_pair's_order": {"agree": 0, "disagree": 0, "too_close_to_tell": 3}, "mean_difference": 0.0167, "mean_absolute_difference_as_percent_of_the_mean_size": 14.3, "mean_absolute_difference_in_changes_between_members_as_percent_of_their_mean_size": null}, "CCSD(T) against ωB97M-V": {"on_each_member's_sign": {"agree": 3, "disagree": 0}, "on_each_pair's_order": {"agree": 0, "disagree": 0, "too_close_to_tell": 3}, "mean_difference": 0.0233, "mean_absolute_difference_as_percent_of_the_mean_size": 20.0, "mean_absolute_difference_in_changes_between_members_as_percent_of_their_mean_size": null}}}, {"quantity": "the threshold at 0 K of dissociative ionisation, in eV", "methods_and_checks": ["A threshold is the least energy that an electron has to bring for the parts at rest, with no barrier or resonance calculated, and a negative one means that the step gives out energy. Single points in PySCF, in a triple-zeta basis with diffuse functions (quadruple zeta for CCSD(T)), on ωB97X-D3(BJ) structures, with a shared spin–orbit shift and, unless the value is vertical, zero-point energy. A member may never have been made. Each ion has the lowest form that any start reached. Other isomers weren't searched for, and may lie lower. The check that follows covers only the members that are marked as within it. On 16 measured thresholds of dissociative ionisation (of halomethanes, three hydrides and three carbonyls), ωB97M-V is off by a mean of 0.25 eV (2.1%), which passes the limit of 3% that was set beforehand, as do its trends."], "members": [{"member": "e⁻ + InCl2Br → InCl2⁺ + Br + 2 e⁻", "ωB97M-V": 11.22, "PBE0-D3(BJ)": 11.28, "r²SCAN-D4": 11.38, "B2GP-PLYP-D3(BJ)": 11.28, "CCSD(T)": 11.31}, {"member": "e⁻ + InClBr2 → InClBr⁺ + Br + 2 e⁻", "ωB97M-V": 11.05, "PBE0-D3(BJ)": 11.1, "r²SCAN-D4": 11.21, "B2GP-PLYP-D3(BJ)": 11.09, "CCSD(T)": 11.13}, {"member": "e⁻ + InBr3 → InBr2⁺ + Br + 2 e⁻", "ωB97M-V": 10.9, "PBE0-D3(BJ)": 10.94, "r²SCAN-D4": 11.05, "B2GP-PLYP-D3(BJ)": 10.92, "CCSD(T)": 10.96}], "agreement": {"margin": 0.05, "all methods": {"on_each_member's_sign": {"agree": 3, "disagree": 0}, "on_each_pair's_order": {"agree": 3, "disagree": 0}}, "PBE0-D3(BJ) against ωB97M-V": {"on_each_member's_sign": {"agree": 3, "disagree": 0}, "on_each_pair's_order": {"agree": 3, "disagree": 0}, "mean_difference": 0.05, "mean_absolute_difference_as_percent_of_the_mean_size": 0.5, "mean_absolute_difference_in_changes_between_members_as_percent_of_their_mean_size": 6.2}, "r²SCAN-D4 against ωB97M-V": {"on_each_member's_sign": {"agree": 3, "disagree": 0}, "on_each_pair's_order": {"agree": 3, "disagree": 0}, "mean_difference": 0.157, "mean_absolute_difference_as_percent_of_the_mean_size": 1.4, "mean_absolute_difference_in_changes_between_members_as_percent_of_their_mean_size": 3.1}, "B2GP-PLYP-D3(BJ) against ωB97M-V": {"on_each_member's_sign": {"agree": 3, "disagree": 0}, "on_each_pair's_order": {"agree": 3, "disagree": 0}, "mean_difference": 0.04, "mean_absolute_difference_as_percent_of_the_mean_size": 0.4, "mean_absolute_difference_in_changes_between_members_as_percent_of_their_mean_size": 12.5}, "CCSD(T) against ωB97M-V": {"on_each_member's_sign": {"agree": 3, "disagree": 0}, "on_each_pair's_order": {"agree": 3, "disagree": 0}, "mean_difference": 0.0767, "mean_absolute_difference_as_percent_of_the_mean_size": 0.7, "mean_absolute_difference_in_changes_between_members_as_percent_of_their_mean_size": 9.4}}}, {"quantity": "the threshold at 0 K of dissociative attachment, with the electron on what remains, in eV", "methods_and_checks": ["A threshold is the least energy that an electron has to bring for the parts at rest, with no barrier or resonance calculated, and a negative one means that the step gives out energy. Single points in PySCF, in a triple-zeta basis with diffuse functions (quadruple zeta for CCSD(T)), on ωB97X-D3(BJ) structures, with a shared spin–orbit shift and, unless the value is vertical, zero-point energy. A member may never have been made. Each ion has the lowest form that any start reached. Other isomers weren't searched for, and may lie lower. Thresholds of attachment aren't checked against measurements."], "members": [{"member": "e⁻ + InCl2Br → InCl2⁻ + Br", "ωB97M-V": -0.18, "PBE0-D3(BJ)": -0.08, "r²SCAN-D4": -0.05, "B2GP-PLYP-D3(BJ)": -0.19, "CCSD(T)": -0.17}, {"member": "e⁻ + InClBr2 → InClBr⁻ + Br", "ωB97M-V": -0.19, "PBE0-D3(BJ)": -0.09, "r²SCAN-D4": -0.06, "B2GP-PLYP-D3(BJ)": -0.2, "CCSD(T)": -0.2}, {"member": "e⁻ + InBr3 → InBr2⁻ + Br", "ωB97M-V": -0.2, "PBE0-D3(BJ)": -0.1, "r²SCAN-D4": -0.07, "B2GP-PLYP-D3(BJ)": -0.21, "CCSD(T)": -0.22}], "agreement": {"margin": 0.05, "all methods": {"on_each_member's_sign": {"agree": 2, "disagree": 0, "too_close_to_tell": 1}, "on_each_pair's_order": {"agree": 0, "disagree": 0, "too_close_to_tell": 3}}, "PBE0-D3(BJ) against ωB97M-V": {"on_each_member's_sign": {"agree": 3, "disagree": 0}, "on_each_pair's_order": {"agree": 0, "disagree": 0, "too_close_to_tell": 3}, "mean_difference": 0.1, "mean_absolute_difference_as_percent_of_the_mean_size": 52.6, "mean_absolute_difference_in_changes_between_members_as_percent_of_their_mean_size": null}, "r²SCAN-D4 against ωB97M-V": {"on_each_member's_sign": {"agree": 2, "disagree": 0, "too_close_to_tell": 1}, "on_each_pair's_order": {"agree": 0, "disagree": 0, "too_close_to_tell": 3}, "mean_difference": 0.13, "mean_absolute_difference_as_percent_of_the_mean_size": 68.4, "mean_absolute_difference_in_changes_between_members_as_percent_of_their_mean_size": null}, "B2GP-PLYP-D3(BJ) against ωB97M-V": {"on_each_member's_sign": {"agree": 3, "disagree": 0}, "on_each_pair's_order": {"agree": 0, "disagree": 0, "too_close_to_tell": 3}, "mean_difference": -0.01, "mean_absolute_difference_as_percent_of_the_mean_size": 5.3, "mean_absolute_difference_in_changes_between_members_as_percent_of_their_mean_size": null}, "CCSD(T) against ωB97M-V": {"on_each_member's_sign": {"agree": 3, "disagree": 0}, "on_each_pair's_order": {"agree": 0, "disagree": 0, "too_close_to_tell": 3}, "mean_difference": -0.00667, "mean_absolute_difference_as_percent_of_the_mean_size": 7.0, "mean_absolute_difference_in_changes_between_members_as_percent_of_their_mean_size": null}}}]}